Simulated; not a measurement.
{"formula": "Mg2Ge", "space_group": "Fm-3m", "property": "the gap's shift by zero-point motion and by warming, and its slope", "method": {"name": "the gap with temperature, starting from the crystal as relaxed in r²SCAN", "program": "VASP 6.6.1; our DFT code; the learned potential PET-OMAD; the learned potential PET-MAD", "settings": {"functional": "r2SCAN"}, "run_in": "r²SCAN", "by_quantity": ["band gap: r²SCAN's gap plus its shift to 300 K, by r²SCAN's harmonic phonons, and in part a learned potential's expansion of a structure that it relaxed and DFT didn't", "slope of the gap with temperature, zero-point shift of the gap: r²SCAN's harmonic phonons, and in part a learned potential's expansion of a structure that it relaxed and DFT didn't"], "in_general": "Second-order perturbation theory (Allen, Heine and Cardona, non-adiabatic) shifts the ground state's band edges by PBEsol's or r²SCAN's harmonic phonons, corrected for long polar waves. Thermal expansion comes from a learned potential, which relaxes the crystal itself, and its effect from the ground state's method. Anharmonicity, spin–orbit coupling and excitons are omitted. PBE's zero-point shifts mostly lie within 25% of measured ones (Miglio and others, 2020), and slopes are usually too gentle. A run that names no functional takes r²SCAN where the tool allows that for the crystal, and otherwise PBEsol. In our tests on 15 crystals, r²SCAN's zero-point shifts were 40% over measured ones at the median. PBEsol's shifts are ABINIT's or Quantum ESPRESSO 7.5's, with our own pseudopotentials. r²SCAN's are VASP's, from displaced supercells. Our scripts join the sums and work out α, the expansion, supercells' force constants and, outside ABINIT, the longest waves."}, "values": {"zero-point_shift_of_the_gap_with_r²SCAN's_phonons_in_meV": -32, "shift_of_the_gap_at_300_K_from_the_static_crystal's_with_r²SCAN's_phonons_in_meV": -57, "change_of_the_gap_with_temperature_near_300_K_with_r²SCAN's_phonons_in_meV/K": -0.132, "change_of_the_gap_with_temperature_near_300_K_at_a_fixed_lattice_with_r²SCAN's_phonons_in_meV/K": -0.169, "zero-point_shift_of_the_gap_at_a_fixed_lattice_with_r²SCAN's_phonons_in_meV": -38, "shift_of_the_gap_at_300_K_at_a_fixed_lattice_with_r²SCAN's_phonons_in_meV": -71, "band_gap_at_300_K_with_r²SCAN's_phonons_in_eV": 0.38, "Fröhlich_coupling_α_of_the_more_strongly_coupled_carrier_with_r²SCAN's_phonons": 0.4}, "structure": {"cell": {"a": 6.367}, "sites": [["Mg", "8c", 0.25, 0.25, 0.25], ["Ge", "4a", 0, 0, 0]], "relaxed_in": "r²SCAN", "starting_structure": "a measured one from the Crystallography Open Database"}, "notes_on_the_results": {"notes": ["The gap with temperature, by the non-adiabatic theory of Allen, Heine and Cardona in VASP, with r²SCAN's electrons and harmonic phonons in the ground state's own cell. Between the ground state's band edges this calculation has a gap of 0.43 eV.", "At a fixed lattice, zero-point motion moves the valence edge (at Γ) by +12 meV and the conduction edge (at X) by −26, and so the gap by −38. At 300 K these are +20, −51 and −71 meV.", "For comparison, the long-range field of polar phonons alone would bind a hole by 12 meV (α = 0.35, with ⟨√m⟩² = 0.48 electron masses), and an electron by 9 meV (α = 0.26, with ⟨√m⟩² = 0.26 electron masses). That is Fröhlich's αħω, with ε∞ = 13.0, ε₀ = 19.5 and a mean polar phonon of 34 meV. The Born charges and ε∞ are by perturbation theory in our DFT code, with r²SCAN.", "The phonons' mean energy is 24 meV. The atoms' root mean square displacements along one axis at 0 and 300 K are, in pm: Mg 6.0 and 10.0; Ge 4.2 and 8.3.", "The thermal expansion is by the quasi-harmonic approximation to first order, in the learned potential PET-OMAD, on a structure that the potential relaxed and DFT didn't. Put on the ground state's own cell, it changes the volume by +0.77% at 0 K and +1.81% at 300 K. In r²SCAN that moves the gap by +6 and +14 meV, with a slope of +0.037 meV/K near 300 K. A second learned potential, PET-MAD, gives its own expansion, likewise of a structure that it relaxed, by which the gap in r²SCAN moves by +6 and +14 meV, with a slope of +0.036 meV/K. Such potentials' expansions are typically 10 to 20% off measurement.", "In all, the gap lies −32 meV from the static crystal's at 0 K, and −57 meV at 300 K. Near 300 K it changes by −0.132 meV/K: −0.169 by vibrations and +0.037 by expansion. With r²SCAN's static gap of 0.44 eV, that leaves 0.38 eV at 300 K.", "The phonons were calculated in one supercell, of 48 atoms and with one wave vector for its electrons, and interpolated to a mesh of 28×28×28, with a correction for longer polar waves. Halving that mesh moves the shifts at 0 and 300 K by 4 and 2 meV, and the slope by 0.01 meV/K."], "on_the_method": {"caveats": ["A second learned potential, PET-MAD, gives its own expansion, likewise of a structure that it relaxed, by which the gap in r²SCAN moves by +6 and +14 meV, with a slope of +0.036 meV/K. Such potentials' expansions are typically 10 to 20% off measurement."]}}, "run_times": {"this_calculation": ["Our DFT code, r²SCAN single point, 8 runs (3 atoms): from 2 s (6×6×6 k-mesh) to 6 s (8×8×8 k-mesh) on 4 vCPUs (Intel Xeon), summing to 22 s.", "Our DFT code, r²SCAN DFPT permittivity and Born charges with their ground state (3 atoms, 6×6×6 k-mesh, 8×8×8 non-uniform k-mesh for the field's response in a reduced basis): 30 s on 4 vCPUs (Intel Xeon).", "The learned potential PET-OMAD, relaxation, and quasi-harmonic phonons in supercells (3-atom unit cell): 31 s on 4 vCPUs (AMD EPYC).", "Our DFT code, r²SCAN single point with band energies, 7 runs (3 atoms, 7×7×7 k-mesh, bands at 32 k-points): 3 to 5 s each on 4 vCPUs (Intel Xeon), summing to 24 s.", "The learned potential PET-MAD, relaxation, and quasi-harmonic phonons in supercells (3-atom unit cell): 32 s on 4 vCPUs (AMD EPYC)."]}}